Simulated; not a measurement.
{"formula": "Y2ScInC", "space_group": "P4/mmm", "property": "plasma frequency and Fermi velocity", "method": {"name": "r²SCAN", "program": "The DFT code and BoltzTraP2 26.3.1", "known_error": "In our tests on 28 metals, its plasma frequencies missed the measured ones by 13% in the median and were mostly too high, most of all in the magnets Fe and FeSn, at 1.7 and 2.6 times the measured."}, "notes": ["BoltzTraP2 interpolated the bands from 2849 irreducible k-points. The sums over the Fermi surface are at 300 K, without spin–orbit coupling. The plasma frequency is Drude's, unscreened. All electrons are taken to have one mean free path λ, which isn't calculated. Correlations that make electrons heavier are left out."], "caution": "Some of these results are doubtful; see the notes after them.", "structure": {"cell": {"a": 4.913, "c": 4.583}, "sites": [["Y", "2e", 0, 0.5, 0.5], ["Sc", "1a", 0, 0, 0], ["In", "1c", 0.5, 0.5, 0], ["C", "1b", 0, 0, 0.5]], "relaxed_in": "r²SCAN", "starting_structure": "a calculated one from the Alexandria database"}, "values": {"plasma_frequency_eV": 0.79, "rms_fermi_velocity_1e5_m_per_s": 2.7, "resistivity_times_mean_free_path_1e-16_ohm_m2": 227, "lowest_plasma_frequency_eV": 0.63, "highest_plasma_frequency_eV": 1.03, "resistivity_times_mean_free_path_along_best_axis_1e-16_ohm_m2": 142, "resistivity_times_mean_free_path_along_worst_axis_1e-16_ohm_m2": 324}, "ground_state": {"method": "r²SCAN", "program": "dft", "energy_above_hull_meV_per_atom": 18, "magnetic_order": "none"}, "notes_on_the_results": {"notes": ["The plasma frequency is 0.63 eV in the ab plane and 1.03 along c, with a root mean square of 0.79. On their own k-mesh, these sums have 0.072 states per eV and atom at the Fermi level.", "The resistivity times λ is 324 × 10⁻¹⁶ Ω m² in the ab plane and 142 along c, with a harmonic mean of 227.", "In this method it has few carriers, whose number rests on a slight overlap of the bands, so these figures are only rough.", "The remaining notes are on the crystal's structure and ground state.", "The ground state's bands, in r²SCAN, touch or overlap only slightly, and that functional can close a real gap."]}, "run_times": {"this_property": ["r²SCAN single point with band energies, 6 runs (5 atoms, 384 k-points): from 10 s (bands at 75 k-points) to 18 s (bands at 320 k-points) on 4 vCPUs (AMD EPYC), summing to 84 s.", "r²SCAN single point with band energies, 3 runs (5 atoms, 384 k-points): from 4 s (bands at 420 k-points) to 19 s (bands at 2,849 k-points) on 16 vCPUs (AMD EPYC), summing to 32 s.", "BoltzTraP2, band interpolation and Boltzmann transport, 5 runs (5 atoms, 5 bands): from 3 s (75 irreducible k-points) to 86 s (2,849 irreducible k-points) on 4 vCPUs (AMD EPYC), summing to 1.9 min.", "Together these used 22 vCPU-minutes."]}}